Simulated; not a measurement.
{"formula": "Na2Cu2Si4O11·2H2O", "space_group": "P-1", "property": "dielectric response", "method": {"name": "r²SCAN finite displacements for the vibrations and the Born charges, by forces and Berry phases, and HSE06 perturbation theory for the electronic permittivity, at 0 K, in its magnetic order", "program": "dft", "known_error": "In our tests of this method on magnetic insulators in which HSE06 gave a value, most of them with a U, the electronic permittivity was typically 5% from the measured one (12 crystals, whose mean errors reached 10%), and the static one typically 7% (15, many measured at room temperature, whose mean errors reached 21%), but no tested crystal was molecular or hydrogen-bonded."}, "notes": ["Perturbation theory here doesn't take r²SCAN with spin, so the electronic permittivity is HSE06's, on the same structure.", "Harmonic stretches of bonds to H lie several per cent above the real ones.", "The indices and the reflectance, at normal incidence, hold well below the gap and above the vibrations, and the polarisability is by Clausius and Mossotti's relation. A single permittivity is a mean over directions, and the single index and the reflectance follow from the mean electronic permittivity. The principal indices are listed lowest first, and the birefringence is their spread.", "Tensors have x along a and y in the plane of a and b, and a Born tensor is that of the atom at its site's listed position, with a row for each direction of the field. An element's sites are numbered in the structure's order.", "The listed frequencies are harmonic, at Γ and transverse, with each degenerate set given once, and a negative one is imaginary. Stability away from Γ wasn't calculated.", "The remaining notes are on the crystal's structure and ground state.", "r²SCAN can choose the wrong magnetic order, or give one to a crystal that really has none."], "caution": "The crystal's structure or ground state is in some doubt; see the notes after the results.", "values": {"static_permittivity": null, "electronic_permittivity": 2.57, "ionic_permittivity": null, "refractive_index": 1.6, "principal_refractive_indices": [1.569, 1.618, 1.624], "birefringence": 0.055, "reflectance_below_the_gap": 0.054, "electronic_polarisability_Å3_per_formula_unit": 22.3, "static_permittivity_tensor": null, "electronic_permittivity_tensor": [[2.57, -0.01, -0.07], [-0.01, 2.63, -0.03], [-0.07, -0.03, 2.52]], "born_charges_e": [{"site": "Na", "mean": 1.08, "tensor": [[1.14, -0.02, 0.02], [-0.01, 1.15, 0.05], [-0.01, 0.02, 0.94]]}, {"site": "Cu", "mean": 1.82, "tensor": [[1.84, -0.07, -0.28], [-0.05, 2.22, -0.12], [-0.39, -0.16, 1.41]]}, {"site": "H1", "mean": 0.57, "tensor": [[0.44, -0.09, 0.17], [-0.09, 0.35, -0.13], [0.26, -0.11, 0.92]]}, {"site": "H2", "mean": 0.41, "tensor": [[0.29, 0.07, 0.07], [0.07, 0.46, 0.01], [0.09, 0.02, 0.48]]}, {"site": "Si1", "mean": 3.39, "tensor": [[3.38, 0.3, -0.37], [-0.05, 2.91, -0.1], [0.02, 0.04, 3.88]]}, {"site": "Si2", "mean": 3.36, "tensor": [[3.22, -0.06, -0.16], [0.24, 3.87, 0.26], [-0.06, 0, 2.98]]}, {"site": "O1", "mean": -1.95, "tensor": [[-1.17, 0.02, 0.45], [0.05, -1.1, -0.38], [0.18, -0.48, -3.58]]}, {"site": "O2", "mean": -1.68, "tensor": [[-1.62, -0.43, 0.27], [-0.23, -1.6, 0.49], [0.18, 0.54, -1.82]]}, {"site": "O3", "mean": -1.87, "tensor": [[-2.29, 0.51, 0.53], [0.5, -1.48, -0.1], [0.41, -0.1, -1.82]]}, {"site": "O4", "mean": -1.74, "tensor": [[-1.26, 0.22, 0.08], [0.01, -2.77, -0.56], [0.05, -0.36, -1.2]]}, {"site": "O5", "mean": -1.8, "tensor": [[-2.4, -0.61, -0.52], [-0.49, -1.51, -0.17], [-0.56, -0.18, -1.49]]}, {"site": "O6", "mean": -1.61, "tensor": [[-1.36, 0.15, 0.14], [0.09, -2.17, 0.51], [0.18, 0.47, -1.29]]}, {"site": "O7", "mean": -0.96, "tensor": [[-0.8, 0.03, -0.18], [-0.01, -0.88, 0.05], [-0.25, 0.06, -1.19]]}], "infrared_active_frequencies_cm-1": [-86, 78, 103, 114, 141, 153, 180, 198, 207, 215, 250, 259, 282, 297, 328, 343, 366, 393, 430, 436, 447, 484, 507, 553, 559, 664, 734, 889, 946, 980, 1028, 1053, 1154, 1652, 3561, 3817], "permittivity_that_each_adds": null, "other_optical_frequencies_cm-1": [83, 94, 124, 133, 141, 150, 170, 189, 203, 215, 238, 242, 256, 292, 314, 353, 358, 370, 383, 416, 451, 491, 520, 536, 613, 641, 717, 738, 926, 952, 1010, 1053, 1087, 1646, 3555, 3815], "highest_polar_longitudinal_frequency_cm-1": 3820}, "structure": {"cell": {"a": 5.213, "b": 6.387, "c": 8.583, "alpha": 101.34, "beta": 94.08, "gamma": 102.82}, "sites": [["Na", "2i", 0.1418, 0.6375, 0.2992], ["Cu", "2i", 0.2976, 0.1145, 0.5707], ["H", "2i", 0.3422, 0.7511, 0.0031], ["H", "2i", 0.4139, 0.2878, 0.9074], ["Si", "2i", 0.0342, 0.1185, 0.1877], ["Si", "2i", 0.3846, 0.6625, 0.6678], ["O", "1a", 0, 0, 0], ["O", "2i", 0.01, 0.0487, 0.6962], ["O", "2i", 0.1813, 0.7274, 0.8006], ["O", "2i", 0.2643, 0.4103, 0.5864], ["O", "2i", 0.325, 0.2923, 0.2273], ["O", "2i", 0.3918, 0.8285, 0.5456], ["O", "2i", 0.4134, 0.7376, 0.1077]], "relaxed_in": "r²SCAN", "starting_structure": "a measured one from the Crystallography Open Database"}, "ground_state": {"method": "r²SCAN", "program": "dft", "energy_above_hull_meV_per_atom": 18, "magnetic_order": "antiferromagnetic"}, "notes_on_the_results": {"notes": ["The static permittivity is too unsure to count as a result. A vibration at Γ is imaginary, at 86i cm⁻¹, so in r²SCAN the crystal would distort, unless zero-point motion or heat holds it. The ions' response holds only at a minimum. Moving the atoms along the vibration at 86i cm⁻¹ would lower the space group to P1. From the electrons and the real vibrations alone, the static permittivity would be principal values of 5.23, 5.93 and 7.53, with a mean of 6.23. That leaves out a polar vibration that came out imaginary or at zero, so a real crystal's value may be far higher for a field along that vibration's dipole.", "The lowest optical vibration's kinetic energy is 50% H and 40% O, and the highest one's 94% H.", "By site, the lowest vibration's kinetic energy is 49% H2 and 25% O2.", "The structure's symmetry forbids piezoelectricity.", "For comparison, the crystal was relaxed again and calculated wholly in PBEsol, with a U of 7 eV on Cu. Its volume there is 0.2% larger. Its gap on the k-mesh is then 2.45 eV. That gives a mean electronic permittivity of 2.90 and no firm static one, with the lowest vibration at 129i cm⁻¹. That relaxation, and any run in PBEsol with phonons or Berry phases, count in this record's times, but not in its values.", "The remaining notes are on the crystal's structure and ground state.", "Without a U, the gap in r²SCAN of a compound with moments on an open d shell can be several times too narrow."]}, "run_times": {"this_property": ["r²SCAN finite-difference Γ-point phonons with their ground state (50 atoms, 30 k-points, spin-polarised): 38 min on 16 vCPUs (AMD EPYC).", "r²SCAN single point with Berry-phase polarisation, 76 runs (50 atoms, 72 k-points, spin-polarised): 43 s to 4.3 min each on 16 vCPUs, summing to 2.2 h.", "HSE06 single point (50 atoms, 12 k-points, spin-polarised): 3.0 min on 16 vCPUs (Intel Xeon).", "HSE06 DFPT permittivity and Born charges with their ground state (50 atoms, 12 k-points, further k-points of its own for the field's response, spin-polarised): 19 min on 32 vCPUs (Intel Xeon).", "PBEsol+U single point, 3 runs (50 atoms, spin-polarised): from 13 s (20 k-points) to 34 s (84 k-points) on 16 vCPUs (AMD EPYC), summing to 66 s.", "PBEsol+U search for the lowest filling of the orbitals (50 atoms, 6 k-points, spin-polarised, light settings): 32 s on 4 vCPUs (AMD EPYC).", "PBEsol+U relaxation (50 atoms, 20 k-points, spin-polarised, 8 steps): 33 s on 16 vCPUs (AMD EPYC).", "PBEsol+U single point with band energies, 2 runs (50 atoms, 84 k-points, spin-polarised): 59 s (bands at 47 k-points) and 86 s (bands at 111 k-points) on 16 vCPUs (AMD EPYC).", "PBEsol+U DFPT Γ-point phonons, permittivity and Born charges with their ground state (50 atoms, 30 k-points, further k-points of its own for the field's response, spin-polarised): 13 min on 16 vCPUs (Intel Xeon).", "Together these used 61 vCPU-hours."]}}